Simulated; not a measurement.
{"subject": "Segregation of Ta to the coincidence interface of Mo(110) with Ta-terminated WC-type TaN(0001)", "series": ["Guests at the coincidence interface of Mo(110) with Ta-terminated WC-type TaN(0001), in which the guest changes", "Ta at the interfaces of Mo (bcc), in which the other material or the faces that meet changes"], "method": "Plane-wave PAW r²SCAN, at a cutoff of 510 eV, with no spin–orbit coupling, zero-point energy or entropy. The periodic cell has 188 sites and one guest for every 1.05 nm² of the interface, 7.7 Å from its images. Its size is fixed, and its second interface, whose atoms are held, is 13.5 Å away across the Mo. The learned potential PET-MAD proposed forms at the interface from 45 starts. r²SCAN relaxed 13 of those forms, mostly the likeliest to be lowest. The perfect crystal, in a cell of 128 sites, was searched likewise. The starts had the guest both on sites and in holes, and an atom that it replaces goes to the perfect crystal. A guest beside a vacancy wasn't tried, and a large one may lie lower there. Nor was it tried on the sites of the TaN or inside that, where it may lie lower. Relaxations ran to 0.015 eV/Å, looser than the program's default, on 3 k-points with a Gaussian smearing of 0.25 eV. Each energy is a single point on 23 k-points, at a smearing of 0.15 eV, with a search for lower electronic states, extrapolated to no smearing. In those the program solves a few k-points and interpolates to the rest, which isn't its default, and the search's trials take a coarser mesh. The other cells' meshes are about as dense. The other methods are such single points on r²SCAN's lowest structures, scaled to their own volume of Mo: PBEsol (480 eV, lengths × 0.9932) and RPBE (480 eV, lengths × 1.008). Neighbours are an element's atoms up to 1.25 times as far as its nearest. A segregation energy is a form's energy less that of the guest's lowest form in the perfect crystal, so a negative one means that the interface binds it. Whether the guest would dissolve or precipitate isn't tested.", "known_errors": "In our tests on 6 cases at interfaces, twice the area moved the lowest segregation energy by 0.04 eV on average (8% of the mean size, and at most 0.11 eV), and the change in the work of separation by 0.07 eV on average (8% of the mean size, and at most 0.18 eV). Harder searches on other potentials found a form over 0.05 eV lower, in the bulk or at the interface, in none of 20 random cases, and on the faces in 4 of 20. None of those tests had a compound wire or SiO2. ", "lab_check": "Too few measurements could be compared to pass or fail our segregation energies at interfaces. Against the only one, a loosely measured enthalpy at Al's interface with Al₂O₃, r²SCAN bound the guest too weakly, by 57% of the measured size.", "clean_interface": {"method": "r²SCAN", "surface_cells_of_wire_and_partner": [15, 14], "angle_between_their_shortest_lattice_vectors_deg": 0.4, "wire_strain_percent": 0, "partner_principal_strains_percent": [1.4, -0.7], "wire_thickness_A": 13.5, "partner_thickness_A": 11.0, "wire_atoms_in_a_full_layer": 15, "wire_atoms_added_at_the_interface": 0, "wires_outer_layers": [{"atoms": 15, "spacing_from_the_partners_first_layer_A": 2.37}], "pairs_across_the_interface": {"Mo-N": {"shortest_A": 3.87}, "Mo-Ta": {"shortest_A": 2.72, "within_3.89_A": {"pairs_per_nm2": 53.2, "mean_A": 3.09}}}, "work_of_separation_J_m2": 5.8, "work_of_parting_one_layer_within_the_wire_J_m2": 6.04, "found_by": "learned potentials' searches over translations and the number of the wire's atoms, with the lowest forms relaxed in r²SCAN. The orientation and termination were chosen, and the interface was kept sharp."}, "in_the_perfect_crystal": [{"form": "in place of Mo", "r²SCAN": {"site_without_the_guest": {"neighbours": "14 Mo at a mean 2.91 Å", "Voronoi_volume_A3": 15.6}, "guest_to_neighbours_A": {"Mo": [2.75, 2.75, 2.75, 2.75, 2.75, 2.75, 2.75, 2.75, 3.15, 3.15, 3.15, 3.15, 3.15, 3.15]}, "guest_Voronoi_volume_A3": 15.9, "largest_move_of_the_host_A": 0.02, "guest_Bader_charge_e": 0.61, "guest_Hirshfeld_moment_muB": 0.0}, "PBEsol": {"guest_Hirshfeld_moment_muB": 0.0}, "RPBE": {"guest_Hirshfeld_moment_muB": 0.0}}], "at_the_interface": [{"form": "in place of Mo, 3.4 Å from the plane", "such_places_per_nm2": 0.95, "r²SCAN": {"site_without_the_guest": {"neighbours": "14 Mo at a mean 2.91 Å", "Voronoi_volume_A3": 15.7}, "guest_to_neighbours_A": {"Mo": [2.71, 2.74, 2.75, 2.75, 2.76, 2.76, 2.76, 2.77, 3.13, 3.14, 3.17, 3.17, 3.18, 3.18]}, "guest_Voronoi_volume_A3": 16.0, "largest_move_of_the_host_A": 0.03, "guest_Bader_charge_e": 0.62, "guest_Hirshfeld_moment_muB": 0.0, "segregation_energy_eV": 0.04}, "PBEsol": {"guest_Hirshfeld_moment_muB": 0.0}, "RPBE": {"guest_Hirshfeld_moment_muB": 0.0}}, {"form": "in place of Mo, 3.4 Å from the plane", "such_places_per_nm2": 0.95, "r²SCAN": {"site_without_the_guest": {"neighbours": "14 Mo at a mean 2.92 Å", "Voronoi_volume_A3": 15.7}, "guest_to_neighbours_A": {"Mo": [2.73, 2.74, 2.74, 2.75, 2.76, 2.76, 2.77, 2.77, 3.13, 3.14, 3.17, 3.18, 3.19, 3.19]}, "guest_Voronoi_volume_A3": 16.0, "largest_move_of_the_host_A": 0.03, "guest_Bader_charge_e": 0.61, "guest_Hirshfeld_moment_muB": 0.0, "segregation_energy_eV": 0.04}}, {"form": "in place of Mo, 3.4 Å from the plane (the tightest site)", "such_places_per_nm2": 0.95, "r²SCAN": {"site_without_the_guest": {"neighbours": "14 Mo at a mean 2.91 Å", "Voronoi_volume_A3": 15.6}, "guest_to_neighbours_A": {"Mo": [2.69, 2.75, 2.75, 2.75, 2.76, 2.76, 2.77, 2.78, 3.14, 3.15, 3.15, 3.17, 3.17, 3.17]}, "guest_Voronoi_volume_A3": 16.0, "largest_move_of_the_host_A": 0.03, "guest_Bader_charge_e": 0.63, "guest_Hirshfeld_moment_muB": 0.0, "segregation_energy_eV": 0.04}}, {"form": "in place of Mo, 3.4 Å from the plane", "such_places_per_nm2": 0.95, "r²SCAN": {"site_without_the_guest": {"neighbours": "14 Mo at a mean 2.92 Å", "Voronoi_volume_A3": 15.7}, "guest_to_neighbours_A": {"Mo": [2.72, 2.74, 2.75, 2.75, 2.76, 2.76, 2.76, 2.77, 3.13, 3.14, 3.17, 3.17, 3.19, 3.19]}, "guest_Voronoi_volume_A3": 16.0, "largest_move_of_the_host_A": 0.03, "guest_Bader_charge_e": 0.61, "guest_Hirshfeld_moment_muB": 0.0, "segregation_energy_eV": 0.05}}, {"form": "in place of Mo, 3.4 Å from the plane", "such_places_per_nm2": 0.95, "r²SCAN": {"site_without_the_guest": {"neighbours": "14 Mo at a mean 2.91 Å", "Voronoi_volume_A3": 15.6}, "guest_to_neighbours_A": {"Mo": [2.71, 2.74, 2.75, 2.75, 2.75, 2.76, 2.77, 2.77, 3.13, 3.14, 3.16, 3.17, 3.17, 3.17]}, "guest_Voronoi_volume_A3": 15.9, "largest_move_of_the_host_A": 0.03, "guest_Bader_charge_e": 0.61, "guest_Hirshfeld_moment_muB": 0.0, "segregation_energy_eV": 0.05}}, {"form": "in place of Mo, 3.4 Å from the plane", "such_places_per_nm2": 0.95, "r²SCAN": {"site_without_the_guest": {"neighbours": "14 Mo at a mean 2.91 Å", "Voronoi_volume_A3": 15.6}, "guest_to_neighbours_A": {"Mo": [2.68, 2.75, 2.75, 2.75, 2.75, 2.77, 2.77, 2.79, 3.12, 3.14, 3.16, 3.16, 3.16, 3.16]}, "guest_Voronoi_volume_A3": 15.9, "largest_move_of_the_host_A": 0.03, "guest_Bader_charge_e": 0.63, "guest_Hirshfeld_moment_muB": 0.0, "segregation_energy_eV": 0.06}}, {"form": "in place of Mo, 1.2 Å from the plane (the roomiest site)", "such_places_per_nm2": 0.95, "r²SCAN": {"site_without_the_guest": {"neighbours": "10 Mo at a mean 2.92 Å and 4 Ta at a mean 3.14 Å", "Voronoi_volume_A3": 16.6}, "guest_to_neighbours_A": {"Mo": [2.75, 2.75, 2.76, 2.77, 2.78, 2.79, 3.15, 3.17, 3.2, 3.21], "Ta": [2.83, 2.86, 3.42, 3.47]}, "guest_Voronoi_volume_A3": 17.0, "largest_move_of_the_host_A": 0.06, "guest_Bader_charge_e": 0.51, "guest_Hirshfeld_moment_muB": 0.0, "segregation_energy_eV": 0.13}}], "lowest_form": {"segregation_energy_eV": {"r²SCAN": 0.04, "PBEsol": 0.05, "RPBE": 0.05}, "agreement": "In r²SCAN, PBEsol and RPBE the value is within 0.05 eV of zero."}, "cohesion": {"method": "The cell is parted between its two materials by 13 Å of vacuum, with a dipole correction, and relaxed. The change in the work of separation is the guest's energy on the faces less that in its lowest form at the interface (Rice and Wang's measure), so a positive one strengthens it and a negative one embrittles it. This is ideal brittle parting, with no plasticity, and it matters only as far as the guest gathers there. r²SCAN relaxed 5 of the potential's forms on the faces. The two materials stay joined at the cell's second interface.", "lab_check": "This sort missed its lab check, of the sign of a guest's effect on adhesion. With the guest in the lowest form that counted on either face, r²SCAN (in some cases r²SCAN+rVV10) had the right sign in 12 of 13 cases where it lowers a measured adhesion, and in 6 of 11 where it raises one (3 of 11 before we found values on oxides' faces unsound, and stopped counting them). With the guest kept on the wire's face those were 9 of 13 and 9 of 11. Most of the measurements are loose, and a bare face can be far more reactive than a real one.", "doubts": ["Some of these results are doubtful; see the notes after them."], "with_the_guest_on_the_face_of_the_wire": {"form": "in place of Mo, in the outermost plane of the face of Mo", "r²SCAN": {"site_without_the_guest": {"neighbours": "10 Mo at a mean 2.87 Å"}, "guest_to_neighbours_A": {"Mo": [2.73, 2.74, 2.76, 2.76, 2.76, 2.77, 3.14, 3.14, 3.14, 3.14]}, "largest_move_of_the_host_A": 0.05, "guest_Bader_charge_e": 0.45, "guest_Hirshfeld_moment_muB": 0.0, "change_in_work_function_eV": 0.02, "segregation_energy_eV": 0.0}, "PBEsol": {"guest_Hirshfeld_moment_muB": 0.0}, "RPBE": {"guest_Hirshfeld_moment_muB": 0.0}, "change_in_work_of_separation_eV_per_guest": {"r²SCAN": -0.05, "PBEsol": -0.09, "RPBE": -0.04}, "at_this_coverage": {"r²SCAN": {"J_m2": -0.01, "percent_of_the_clean_work": -0.1}}, "agreement": "In PBEsol it lowers the work of separation of the interface. In r²SCAN and RPBE the value is within 0.05 eV of zero. They span 0.05 eV, or 56% of the largest."}, "with_the_guest_on_the_face_of_the_other_material": {"form": "added, 2.0 Å beyond the outermost plane of the face of TaN", "r²SCAN": {"guest_to_neighbours_A": {"Ta": [2.67, 2.67, 2.69]}, "largest_move_of_the_host_A": 0.06, "guest_Bader_charge_e": -0.31, "guest_Hirshfeld_moment_muB": 1.46, "change_in_work_function_eV": -0.85, "segregation_energy_eV": 1.62}, "PBEsol": {"guest_Hirshfeld_moment_muB": 0.94}, "RPBE": {"guest_Hirshfeld_moment_muB": 1.19}, "change_in_work_of_separation_eV_per_guest": {"r²SCAN": 1.58, "PBEsol": 2.1, "RPBE": 1.67}, "at_this_coverage": {"r²SCAN": {"J_m2": 0.24, "percent_of_the_clean_work": 4.1}}, "agreement": "The methods agree on the sign. In r²SCAN, PBEsol and RPBE it raises the work of this parting, which isn't the easiest. They span 0.52 eV, or 25% of the largest."}, "notes_on_the_results": {"doubts": ["In r²SCAN, on the faces, the cell without the guest is magnetic, which may be an artefact."]}}, "structure": {"about": "The lowest form at the interface, relaxed in r²SCAN, in Å, from the guest outwards. The interface is normal to z.", "cell": [[0.0, 7.718, 0.0], [-13.643, 0.0, 0.0], [-0.869, -1.413, 24.556]], "atoms": "Ta 0.00 0.00 0.00; Mo -0.93 -1.21 2.24; Mo 2.74 -0.03 -0.02; Mo -0.92 2.60 -0.01; Mo -2.75 0.01 -0.04; Mo 0.92 -2.60 0.00; Mo 0.92 1.30 2.25; Mo 0.91 1.28 -2.27; Mo -0.91 -1.30 -2.27; Mo 1.81 2.55 0.00; Mo -1.81 -2.57 -0.03; Mo -1.82 1.28 -2.26; Mo 1.81 -1.30 -2.26; Mo -1.83 1.39 2.20; Mo 1.83 -1.33 2.24; Mo -3.64 -1.24 2.15; Mo 0.00 -3.81 2.24; Mo 3.65 1.17 2.20; Mo 3.63 1.27 -2.27; Mo 0.00 3.85 -2.26; Mo 3.63 -2.61 -0.03; Mo -3.65 2.58 -0.05; Mo -3.64 -1.30 -2.27; Mo 0.00 0.00 -4.51; Ta -0.05 0.15 4.56; Mo -2.74 -3.77 2.16; Mo 4.54 2.53 -0.05; Mo -4.56 1.28 2.17; Mo 2.72 3.84 -2.26; Mo 4.55 -1.42 2.17; Mo -2.73 3.85 -2.27; Mo 4.53 -1.31 -2.28; Mo -4.56 -2.58 -0.07; Mo -4.55 1.27 -2.28; Mo -2.72 -0.01 -4.49; Mo -0.91 2.57 -4.50; Mo 2.72 -0.01 -4.52; Mo 0.91 -2.58 -4.51; Mo 2.75 -3.95 2.23; Ta 0.92 -2.55 4.56; Ta 2.85 -0.22 4.56; Ta -1.99 -2.12 4.55; Mo 5.44 -0.04 -0.06; Mo -5.46 -0.02 -0.09; Ta -1.02 2.86 4.56; Ta -2.98 0.65 4.56; Mo -1.81 -2.58 -4.49; Mo 1.81 2.56 -4.51; Ta 1.88 2.47 4.56; N 1.24 -0.87 6.04; N -1.69 -0.38 6.02; N 0.27 1.86 6.04; Mo -3.64 2.56 -4.49; Mo 3.62 -2.59 -4.52; Ta 3.82 -2.93 4.56; Mo 6.34 1.21 2.13; N -0.71 -3.12 6.03; Mo 6.35 1.27 -2.28; Mo -6.37 2.54 -0.08; Mo -6.39 -1.33 2.17; Mo 6.36 -2.61 -0.07; Mo 4.53 2.55 -4.52; Ta -4.95 -1.45 4.57; Mo -4.56 -2.59 -4.49; Mo -6.38 -1.30 -2.28; Mo -0.91 -1.28 -6.73; Ta 4.79 2.05 4.56; Mo 0.91 1.29 -6.75; Ta -3.97 3.45 4.57; N 3.18 1.39 6.04; N -2.67 2.38 6.01; Mo 5.44 3.84 -2.28; Mo -5.47 3.84 -2.28; Mo -5.47 -3.89 2.19; Mo 5.44 -3.97 2.13; Mo 5.44 -0.03 -4.51; Mo -5.47 -0.01 -4.49; Mo -1.82 1.30 -6.72; Mo 1.82 -1.29 -6.76; N 2.21 -3.59 6.04; Ta 5.76 -0.72 4.57; N 4.15 -1.34 6.05; Ta -0.07 0.22 7.46; N -3.64 -2.57 6.02; N -4.63 0.23 6.03; Ta -5.93 1.38 4.58; Mo -3.64 -1.29 -6.68; Mo 0.00 3.87 -6.74; Mo 3.63 1.26 -6.76; Ta 0.90 -2.52 7.46; Ta -2.02 -2.00 7.45; Ta 2.85 -0.28 7.46; Ta -3.00 0.76 7.45; Ta 1.88 2.46 7.46; Ta -1.05 2.96 7.45; Mo -4.55 1.27 -6.68; Mo -2.74 3.86 -6.70; Mo 6.35 -2.60 -4.51; Mo -6.38 2.55 -4.50; Mo 4.53 -1.32 -6.75; Mo 2.72 3.85 -6.77; N 6.09 0.86 6.05; N -5.61 3.02 6.04; Ta 3.82 -3.03 7.46; N 5.12 -4.09 6.05; Mo -0.01 0.10 -8.97; Ta -6.91 -3.52 4.58; N 1.23 -0.87 8.90; Ta -4.95 -1.41 7.45; N -1.70 -0.34 8.90; Ta 4.80 1.94 7.46; N 0.25 1.87 8.90; N -6.58 -1.91 6.05; Mo -2.73 0.01 -8.92; Mo 6.35 1.25 -6.72; Mo -6.37 -1.33 -6.71; Mo -0.91 2.67 -8.93; Mo 0.90 -2.50 -8.99; Mo 2.73 -0.01 -9.00; Ta -3.97 -4.19 7.45; Mo -1.81 -2.51 -8.91; Mo -5.46 3.83 -6.70; N -0.72 -3.10 8.90; Mo 5.44 3.82 -6.73; Ta 5.77 -0.82 7.46; Mo 1.82 2.61 -9.00; N 3.18 1.37 8.90; N -2.67 2.42 8.90; Ta -5.92 1.36 7.46; N 2.20 -3.61 8.90; N 4.15 -1.38 8.90; N -3.64 -2.53 8.90; Mo -3.65 2.55 -8.95; N -4.62 0.24 8.90; Mo 3.65 -2.63 -9.00; Ta -0.07 0.21 10.35; Mo 4.56 2.47 -8.98; Mo -4.57 -2.61 -8.94; Mo -5.48 -0.06 -8.91; Mo 5.47 -0.12 -8.95; Ta 0.90 -2.53 10.34; Ta -2.02 -2.00 10.35; Ta 2.85 -0.29 10.34; Ta -6.90 -3.58 7.46; Ta 1.88 2.45 10.34; Ta -3.00 0.76 10.34; Ta -1.05 2.96 10.35; N 6.10 0.83 8.90; N -5.59 3.01 8.90; N 5.12 -4.13 8.90; Mo -6.39 2.48 -8.89; N -6.57 -1.93 8.90; Mo 6.36 -2.69 -8.92; Ta -1.13 -0.70 -11.32; Ta 3.82 -3.03 10.34; Ta 0.83 1.53 -11.31; Ta 1.79 -1.17 -11.32; Ta -4.95 -1.41 10.34; Ta 4.80 1.94 10.34; Ta -2.12 2.08 -11.33; Ta -3.97 -4.18 10.34; N 1.24 -0.89 11.76; Ta 5.77 -0.82 10.34; N -1.69 -0.38 11.78; N 0.27 1.84 11.77; Ta 3.72 1.15 -11.32; Ta -5.92 1.37 10.34; Ta -4.08 0.01 -11.34; Ta -3.10 -2.82 -11.33; Ta -0.15 4.26 -11.31; N -0.71 -3.13 11.78; N 3.18 1.38 11.76; Ta 2.76 3.85 -11.32; N -2.67 2.38 11.78; Ta 4.69 -1.55 -11.32; N 2.21 -3.61 11.76; N 4.16 -1.35 11.75; N -3.65 -2.55 11.77; N -4.63 0.25 11.76; Ta -5.06 2.83 -11.34; Ta -6.90 -3.58 10.34; Ta -6.04 -2.08 -11.33; Ta 5.66 3.45 -11.32; Ta 6.63 0.70 -11.32; N 6.09 0.86 11.75; N -5.61 3.04 11.75; N 5.12 -4.10 11.75; N -6.58 -1.90 11.75"}, "run_times": ["relaxations with the learned potential PET-MAD, which propose the guest's sites, 3 runs (128 to 188 atoms): 89 to 264 s each on 16 vCPUs (AMD EPYC, Intel Xeon).", "r²SCAN relaxation, 4 runs (128 to 129 atoms): 151 to 1,089 s each on 8 vCPUs (AMD EPYC).", "r²SCAN single point, with a search for lower electronic states, in the DFT code, 3 runs (128 to 188 atoms): 35 to 348 s each on one H200.", "PBEsol stresses of the perfect crystal, for its lattice, in the DFT code (1 atoms): 5 s on 16 vCPUs (AMD EPYC).", "PBEsol single point, with a search for lower electronic states, in the DFT code, 3 runs (128 to 188 atoms): 34 to 40 s each on one H200.", "PBEsol single point, with a search for lower electronic states, in the DFT code (128 atoms): 269 s on 16 vCPUs (AMD EPYC).", "RPBE stresses of the perfect crystal, for its lattice, in the DFT code (1 atoms): 4 s on 16 vCPUs (AMD EPYC).", "RPBE single point, with a search for lower electronic states, in the DFT code, 3 runs (128 to 188 atoms): 17 to 45 s each on one H200.", "RPBE single point, with a search for lower electronic states, in the DFT code (128 atoms): 164 s on 16 vCPUs (AMD EPYC).", "r²SCAN relaxation, 16 runs (188 atoms): 254 to 869 s each on 16 vCPUs (AMD EPYC, AMD EPYC 9755, Intel Xeon).", "r²SCAN single point, with a search for lower electronic states, in the DFT code, 8 runs (188 atoms): 1,467 to 6,275 s each on 16 vCPUs (AMD EPYC, Intel Xeon).", "PBEsol single point, with a search for lower electronic states, in the DFT code, 4 runs (188 to 189 atoms): 31 to 57 s each on one H100.", "RPBE single point, with a search for lower electronic states, in the DFT code, 4 runs (188 to 189 atoms): 31 to 76 s each on one H100.", "r²SCAN relaxation, 7 runs (188 to 189 atoms): 18 to 44 s each on one H100.", "r²SCAN single point, with a search for lower electronic states, in the DFT code, 4 runs (188 to 189 atoms): 114 to 242 s each on one H100."]}